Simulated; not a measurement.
{"formula": "Li6Ho(BO3)3", "space_group": "P2_1/c", "property": "point defect", "of": {"defect": "Gd on Ho's site"}, "method": {"name": "HSE06 supercell at one k-point, with the atoms held where r²SCAN left them after a search in PBEsol, and corrected for its size, with the 4f electrons of Gd held in the core, as many as Gd³⁺ has", "program": "VASP 6.6.1, with our DFT code for the band gap and the permittivities, and pydefect 0.10.1 for the correction", "known_error": "This sort of defect wasn't checked systematically, but donors' levels deeper than 0.1 eV were 0.3 eV from measured ones on average, and anion vacancies' 0.5 eV; any level at which the 4f shell of Gd gains or loses an electron is missing, and so is any charge that needs one."}, "notes": ["Charges from +2 to −2 were calculated, in a supercell of 228 atoms whose images lie 10.9 Å apart. There, at one mean-value k-point, away from Γ, VASP relaxed 15 defect structures with PBEsol, and then, with r²SCAN, the best at each charge that the defect held. A relaxation stops, often at its first step in the second functional, once it is predicted to gain under 4 meV more in the first or 8 meV in the second, and that gain is counted. One that runs out of steps may have up to 50 meV left. The size correction (after Kumagai and Oba) uses a static permittivity of 6.9 to 9.0 by axis.", "An electron that might trap itself beside it wasn't sought.", "The remaining notes are on the crystal's structure and ground state.", "Ho is calculated as trivalent, with its 4f electrons held in the core, so their moment and levels are left out. Its PAW file is pslibrary's, regenerated with an added f projector that was set by agreement with VASP.", "The gap in r²SCAN is usually too narrow, but the 4f levels that are left out, above all Pr's and Tb's, can really lie inside a wide gap, and make the real one narrower still."], "caution": "Some of these results are doubtful; see the notes after them.", "values": {"stable_charges": null, "transition_levels": null}, "structure": {"cell": {"a": 7.144, "b": 16.285, "c": 6.611, "beta": 105.28}, "sites": [["Li", "4e", 0.0459, 0.03, 0.1705], ["Li", "4e", 0.0609, 0.7049, 0.0457], ["Li", "4e", 0.1936, 0.5347, 0.0557], ["Li", "4e", 0.2154, 0.2058, 0.8657], ["Li", "4e", 0.3643, 0.0531, 0.9166], ["Li", "4e", 0.4291, 0.0037, 0.3236], ["Ho", "4e", 0.4194, 0.6903, 0.8475], ["B", "4e", 0.0599, 0.6155, 0.6892], ["B", "4e", 0.2147, 0.1213, 0.5001], ["B", "4e", 0.4145, 0.6354, 0.3381], ["O", "4e", 0.0363, 0.0884, 0.4141], ["O", "4e", 0.0782, 0.6987, 0.7292], ["O", "4e", 0.1076, 0.0788, 0.9241], ["O", "4e", 0.2237, 0.5685, 0.7711], ["O", "4e", 0.2409, 0.2032, 0.5581], ["O", "4e", 0.3526, 0.6854, 0.1648], ["O", "4e", 0.3818, 0.0744, 0.5401], ["O", "4e", 0.4104, 0.5525, 0.3238], ["O", "4e", 0.491, 0.674, 0.5289]], "relaxed_in": "r²SCAN", "starting_structure": "a measured one from the Crystallography Open Database"}, "ground_state": {"method": "r²SCAN", "program": "our DFT code", "energy_above_hull_meV_per_atom": 2, "magnetic_order_without_4f_moments": "none"}, "notes_on_the_results": {"notes": ["VASP then ran HSE06 on two of the defect's structures and on the perfect cell, with the atoms held. Those are the states that were stable in r²SCAN or might become so, and the hybrid hasn't tested any other charge. The valence-band top is the perfect cell's highest level, moved by r²SCAN's step from its k-point to the true top, and the gap of 6.6 eV is HSE06's by our DFT code. The 4f electrons of Ho are held in the core, so any band edge, level or trapping that they would bring is left out.", "Its levels in HSE06 aren't settled, since the study in r²SCAN, with self-interaction taken out, traps a hole on it, and the hybrid binds it less than that study does, and by under 0.6 eV if at all, on a structure from that study.", "Counting from the valence-band top, the study from r²SCAN's energies, in the same gap, has (+1/0) at 0.94 eV. That study's energy at a charge of +1 isn't plain r²SCAN's, whose self-interaction tends to spread a carrier. The trapped hole's energy is taken from its orbital, as calculated in the same structure without that carrier. Not all of that study's levels are settled.", "These further numbers aren't settled. By HSE06's own states, at +1 and 0, (+1/0) lies 0.02 eV above the valence-band top."]}, "run_times": {"this_property": ["Our DFT code, r²SCAN single point (76 atoms, 16 k-points): 13 s on 16 vCPUs (AMD EPYC).", "Our DFT code, HSE06 single point (76 atoms, 10 k-points): 3.0 min on 32 vCPUs (AMD EPYC).", "Our DFT code, r²SCAN single point with band energies (76 atoms, 24 k-points, bands at 4 k-points): 19 s on 16 vCPUs (AMD EPYC).", "Our DFT code, r²SCAN DFPT Γ-point phonons, permittivity and Born charges with their ground state (76 atoms, 16 k-points): 1.8 h on 16 vCPUs (AMD EPYC).", "pydefect, finite-size charge corrections, 21 runs: 3 to 10 s each on 4 vCPUs, summing to 1.8 min.", "Its runs, timed or not, include those on the perfect crystal, and the semilocal search for the defect's structures."]}}